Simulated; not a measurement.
{"formula": "Mg2Ga2Te2S3", "space_group": "P-3m1", "property": "lattice thermal conductivity", "of": {"temperature_K": 300}, "method": {"name": "the phonons' Boltzmann equation with three-phonon, four-phonon and isotope scattering, and wave-like tunnelling between branches, on forces from r²SCAN+rVV10", "program": "The DFT code, phono3py 4.13 and FourPhonon 1.3, with our own scripts for the force constants", "known_error": "In our test of r²SCAN+rVV10 near 300 K on 14 crystals of layers or chains, and none of molecules, it was typically a factor of 1.4 from the measured value, and mostly too high."}, "notes": ["The crystal is taken as perfectly ordered, and any mixing of its elements on one kind of site, as in a solid solution, would usually lower the conductivity, and greatly if their masses differ widely.", "The conductivity is a mean over directions, for the perfect lattice as it is at 0 K, whether or not that survives to this temperature.", "The force constants were fitted to the forces in 100 randomly displaced supercells, with Born charges found by perturbation theory with r²SCAN.", "Across weak bonds the value is the least sure: in three layered crystals, other random supercells moved it by 11 to 24%, and the ratio of the best direction to the worst by up to 37%.", "The strongest bonds set the cubic forces' share, which says little of a loosely held atom.", "The carriers' medians are weighted by the heat that each mode carries, and that of the free path needn't be the product of the other two. These medians follow whichever modes still carry the heat, so more scattering can raise them.", "The carriers' speed along a direction is only its part that way, and the figures that name no direction are of the mean.", "Branches are counted from the lowest at each wavevector.", "The phonons' mesh has 867 wavevectors, and a listed mode's share of the heat is that of all its equivalent wavevectors together. The modes nearest Γ also stand for the longer waves that the mesh misses, so their shares, and those of the lowest frequencies, depend on the mesh.", "Tunnelling between branches is in the conductivity, and is left out of the shares of the heat and of the medians.", "An element's sites are numbered in the order in which the structure lists them.", "Wavevectors q are in the reciprocal axes of the conventional cell.", "The values leave out spin–orbit coupling.", "The remaining notes are on the crystal's structure and ground state.", "The gap in r²SCAN+rVV10 is typically 20 to 30% too narrow, by our tests.", "With spin–orbit coupling a gap in r²SCAN+rVV10 is usually too narrow, so it needn't be nearer the real one than the gap without."], "values": {"conductivity_W_per_m_K": 3.8, "conductivity_by_axis_W_per_m_K": {"a": 5.3, "b": 5.3, "c": 0.78}, "isotopically_pure_conductivity_W_per_m_K": 3.9, "conductivity_in_100_nm_grains_W_per_m_K": 2.7, "conductivity_by_axis_within_one_100_nm_grain_W_per_m_K": {"a": 3.9, "b": 3.9, "c": 0.49}, "frequency_below_which_heat_is_carried_in_100_nm_grains_cm-1": {"50%": 65, "90%": 129}, "percent_of_heat_by_the_lowest_three_branches_in_100_nm_grains": 43, "lattice_thermal_diffusivity_mm2_per_s": 2.4, "isochoric_heat_capacity_MJ_per_m3_K": 1.6, "heat_carriers": {"median_free_path_nm": 30, "median_speed_km_per_s": 2.1, "median_lifetime_ps": 15, "percent_of_heat_capacity_that_carries_half_the_heat": 2.0}, "heat_carriers_along_the_best_direction": {"median_speed_km_per_s": 1.9, "median_lifetime_ps": 15, "percent_of_heat_capacity_that_carries_half_the_heat": 1.4}, "heat_carriers_along_the_worst_direction": {"median_speed_km_per_s": 1.3, "median_lifetime_ps": 40, "percent_of_heat_capacity_that_carries_half_the_heat": 0.08}, "frequency_below_which_heat_is_carried_cm-1": {"50%": 57, "90%": 108}, "percent_of_heat_by_frequency_cm-1": {"0 to 20": 10, "20 to 40": 21, "40 to 60": 22, "60 to 80": 29, "80 to 100": 8, "100 to 120": 2, "120 to 140": 3, "140 to 160": 1, "over 160": 5}, "percent_of_heat_by_branch": {"1": 12, "2": 19, "3": 19, "4": 16, "5": 10, "6": 10, "7 to 27": 15}, "modes_that_carry_the_most_heat": [{"branch": 3, "at": "q = (1/17, 0, 0)", "equivalent_wavevectors": 6, "frequency_cm-1": 27, "speed_km_per_s": 4.5, "lifetime_ps": 39, "percent_of_heat": 4.7}, {"branch": 1, "at": "q = (1/17, 0, 0)", "equivalent_wavevectors": 6, "frequency_cm-1": 11, "speed_km_per_s": 2.1, "lifetime_ps": 90, "percent_of_heat": 2.5}, {"branch": 4, "at": "q = (0, 1/17, 1/3)", "equivalent_wavevectors": 6, "frequency_cm-1": 30, "speed_km_per_s": 3.6, "lifetime_ps": 25, "percent_of_heat": 2.1}, {"branch": 2, "at": "q = (1/17, 0, 0)", "equivalent_wavevectors": 6, "frequency_cm-1": 16, "speed_km_per_s": 2.6, "lifetime_ps": 53, "percent_of_heat": 2.1}, {"branch": 2, "at": "q = (1/17, 1/17, 1/3)", "equivalent_wavevectors": 12, "frequency_cm-1": 31, "speed_km_per_s": 2.7, "lifetime_ps": 25, "percent_of_heat": 1.9}, {"branch": 4, "at": "q = (1/17, 1/17, 0)", "equivalent_wavevectors": 6, "frequency_cm-1": 46, "speed_km_per_s": 3.7, "lifetime_ps": 26, "percent_of_heat": 1.8}, {"branch": 6, "at": "q = (2/17, 1/17, 0)", "equivalent_wavevectors": 12, "frequency_cm-1": 65, "speed_km_per_s": 3.0, "lifetime_ps": 22, "percent_of_heat": 1.7}, {"branch": 2, "at": "q = (0, 1/17, 1/3)", "equivalent_wavevectors": 6, "frequency_cm-1": 21, "speed_km_per_s": 2.2, "lifetime_ps": 47, "percent_of_heat": 1.5}], "heat_capacity_weighted_anharmonic_linewidth_percent_of_frequency": 3.5, "cubic_forces_at_classical_thermal_displacements_percent_of_harmonic": 20, "four_phonon_percent_of_heat_carrying_phonons_scattering": 9, "tunnelling_percent_of_conductivity": 5}, "structure": {"cell": {"a": 3.939, "c": 16.008}, "sites": [["Mg", "2d", "1/3", "2/3", 0.0922], ["Ga", "2d", "1/3", "2/3", 0.6932], ["Te", "2d", "1/3", "2/3", 0.3878], ["S", "1a", 0, 0, 0], ["S", "2d", "1/3", "2/3", 0.83]], "relaxed_in": "r²SCAN+rVV10", "starting_structure": "a calculated one, made by putting other elements into a structure from the Materials Project or the Crystallography Open Database and relaxing it with the learned potential PET-OMat"}, "ground_state": {"method": "r²SCAN+rVV10", "program": "dft", "energy_above_hull_meV_per_atom": 22, "magnetic_order": "none"}, "notes_on_the_results": {"notes": ["The conductivity would be 11% higher without four-phonon scattering, and 2% lower in the relaxation-time approximation.", "Our own correction for the longest sound waves, which phono3py's mesh samples poorly, gives 8% of the conductivity.", "The grains' walls are taken to scatter every phonon. The conductivity in grains includes 0.17 W/(m K) of tunnelling, which was calculated again with the walls' scattering added to the modes' widths. The values by axis within one grain include tunnelling.", "Tunnelling isn't calculated again for the mean values without four-phonon scattering and with one isotope of each element, but is held at 0.17 W/(m K).", "By the fitted force constants, the lowest optical mode at Γ is 30 cm⁻¹, moving the atoms mostly perpendicular to c, with 63% of its kinetic energy on Te and 35% on Ga; and the lowest mode of the waves that double the cell, at A, is 15 cm⁻¹, moving the atoms mostly perpendicular to c, with 44% of its kinetic energy on Te, 25% on Ga, 20% on S (14% on S2) and 11% on Mg. Under 40 cm⁻¹ the fit can be off by tens of cm⁻¹, and can hide a weak instability. A mode can be low because its atoms are heavy, so these shares needn't show which atom is held most loosely.", "A separate calculation of its harmonic spectrum, by frozen waves, found no imaginary mode at its own wavevectors."]}, "run_times": {"this_property": ["Drawing of randomly displaced supercells: 1 s on 4 vCPUs (AMD EPYC).", "r²SCAN+rVV10 single point, 86 runs: from 6 s (45 atoms, 5 k-points) to 24 s (45 atoms, 24 k-points) on 16 vCPUs (AMD EPYC), summing to 14 min.", "r²SCAN+rVV10 single point, 18 runs (27 atoms): from 12 s to 18 s (both of those: 9 k-points) on 4 vCPUs (AMD EPYC), summing to 4.5 min.", "r²SCAN DFPT permittivity and Born charges with their ground state (9 atoms, 98 k-points, 363-point k-mesh for the density and further k-points of its own for the field's response): 2.1 min on 4 vCPUs (AMD EPYC).", "phono3py and FourPhonon, phonon Boltzmann transport with three-phonon scattering and randomly sampled four-phonon processes, after a fit of force constants to given forces (9 atoms, 867 three-phonon q-points): 1.9 min on 16 vCPUs (Intel Xeon).", "Together these used 4.6 vCPU-hours."]}}